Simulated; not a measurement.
{"formula": "Cs6AlS4", "space_group": "P6_3mc", "property": "band gap", "method": {"name": "HSE06, without phonons or spin–orbit coupling", "program": "dft", "known_error": "We have no test on such magnets, and in our tests on 44 magnetic insulators of 3d metals HSE06 missed the measured gap by 0.7 eV on average."}, "notes": ["Whether the gap is direct is judged in the zone of the magnetic cell, which is twice as large as the crystal's primitive cell and folds its bands.", "The remaining notes are on the crystal's structure and ground state.", "r²SCAN+rVV10 can choose the wrong magnetic order, or give one to a crystal that really has none."], "values": {"band_gap_eV": 1.0, "gap_type": "indirect", "least_direct_gap_eV": 1.05}, "structure": {"cell": {"a": 10.669, "c": 8.257}, "sites": [["Cs", "6c", 0.1366, 0.8634, 0], ["Cs", "6c", 0.4675, 0.5325, 0.3009], ["Al", "2b", "1/3", "2/3", 0.7009], ["S", "2b", "1/3", "2/3", 0.98], ["S", "6c", 0.2158, 0.7842, 0.6121]], "relaxed_in": "r²SCAN+rVV10", "starting_structure": "a calculated one from the Alexandria database"}, "ground_state": {"method": "r²SCAN+rVV10", "program": "dft", "energy_above_hull_meV_per_atom": 2, "band_gap_eV": 0.78, "magnetic_order": "antiferromagnetic"}, "notes_on_the_results": {"notes": ["The remaining notes are on the crystal's structure and ground state.", "Each spin is spread over several atoms or lies between them. The spin density's absolute value adds up to 0.82 μB per formula unit, and the moments within atomic spheres, without their signs, to 0.03. The state that counts as parallel spins has a net moment of 0.99 μB per formula unit."]}, "run_times": {"this_property": ["HSE06 single point with band energies (44 atoms, 4 k-points, bands at 8 k-points, spin-polarised): 5.1 min on 32 vCPUs (Intel Xeon)."]}}